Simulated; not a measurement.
{"formula": "HfRh5Ga4", "space_group": "P4/mmm", "property": "plasma frequency and Fermi velocity", "method": {"name": "r²SCAN", "program": "The DFT code and BoltzTraP2 26.3.1", "known_error": "In our tests on 28 metals, its plasma frequencies missed the measured ones by 13% in the median and were mostly too high, most of all in the magnets Fe and FeSn, at 1.7 and 2.6 times the measured."}, "notes": ["BoltzTraP2 interpolated the bands from 952 irreducible k-points. The sums over the Fermi surface are at 300 K, without spin–orbit coupling. The plasma frequency is Drude's, unscreened. All electrons are taken to have one mean free path λ, which isn't calculated. Correlations that make electrons heavier are left out."], "values": {"plasma_frequency_eV": 4.2, "rms_fermi_velocity_1e5_m_per_s": 5.67, "resistivity_times_mean_free_path_1e-16_ohm_m2": 18.1, "lowest_plasma_frequency_eV": 3.86, "highest_plasma_frequency_eV": 4.36, "resistivity_times_mean_free_path_along_best_axis_1e-16_ohm_m2": 15.9, "resistivity_times_mean_free_path_along_worst_axis_1e-16_ohm_m2": 25.5}, "structure": {"cell": {"a": 2.987, "c": 15.937}, "sites": [["Hf", "1a", 0, 0, 0], ["Rh", "1d", 0.5, 0.5, 0.5], ["Rh", "2h", 0.5, 0.5, 0.1192], ["Rh", "2h", 0.5, 0.5, 0.3116], ["Ga", "2g", 0, 0, 0.2123], ["Ga", "2g", 0, 0, 0.4047]], "relaxed_in": "r²SCAN", "starting_structure": "a calculated one from the Alexandria database"}, "ground_state": {"method": "r²SCAN", "program": "dft", "energy_above_hull_meV_per_atom": 51, "magnetic_order": "none"}, "notes_on_the_results": {"notes": ["The plasma frequency is 4.36 eV in the ab plane and 3.86 along c, with a root mean square of 4.20. On their own k-mesh, these sums have 0.30 states per eV and atom at the Fermi level.", "The resistivity times λ is 15.9 × 10⁻¹⁶ Ω m² in the ab plane and 25.5 along c, with a harmonic mean of 18.1."]}, "run_times": {"this_property": ["r²SCAN single point with band energies (10 atoms, 324 k-points, bands at 63 k-points): 20 s on 4 vCPUs (AMD EPYC).", "r²SCAN single point with band energies, 6 runs (10 atoms, 324 k-points): from 10 s (bands at 156 k-points) to 22 s (bands at 952 k-points) on 16 vCPUs (AMD EPYC), summing to 1.7 min.", "BoltzTraP2, band interpolation and Boltzmann transport, 4 runs (10 atoms): from 10 s (11 bands, 63 irreducible k-points) to 14 s (13 bands, 952 irreducible k-points) on 4 vCPUs (AMD EPYC), summing to 50 s.", "Together these used 32 vCPU-minutes."]}}